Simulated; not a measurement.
{"series": "H (between the sites) paired with another guest in Cu", "what_changes": "the other guest", "about": "These values are gathered from the members' own records, and the series may have further members that aren't given here. A pair of members is compared in the methods that have both. The methods disagree on it if two put it in opposite orders, each by more than any stated margin, and it's otherwise too close to tell if one is within that margin. Signs are counted likewise. A percentage is null where the mean size is within the margin. Agreement between methods doesn't show that they're right.", "quantities": [{"quantity": "the greatest binding energy among the forms calculated, positive where the two attract, in eV", "methods_and_checks": ["Plane-wave PAW DFT in VASP 6.6.1, at 0 K and with no zero-point energy, in one periodic supercell of the ideal crystal. The learned potential PET-MAD proposed starts, and r²SCAN relaxed them. PBEsol and RPBE are single points on those structures, scaled to each one's own volume, and might themselves prefer others. All three share r²SCAN's corrections for a denser k-mesh and for elastic images. Against five measured pairs of substitutional metals in Cu and Ag, r²SCAN's mean error is 0.03 eV (29%), and it missed our mark on their differences, so close members may be out of order. It binds six measured pairs with interstitial guests in Nb and Ta 8 to 80% too weakly, which met our mark for two interstitials, and missed it for an interstitial with a substitutional guest. Compounds haven't been checked. In three tests in Al and Cu, a larger cell moved r²SCAN's values by 0.001 to 0.08 eV (2 to 60%)."], "members": [{"member": "Ag (in place of Cu)", "note": "r²SCAN's are 3.12 Å apart.", "r²SCAN": 0.015, "PBEsol": 0.014, "RPBE": 0.012}, {"member": "Al (in place of Cu)", "note": "r²SCAN's are 4.00 Å apart.", "r²SCAN": 0.003, "PBEsol": 0.0, "RPBE": 0.006}, {"member": "B (between the sites)", "note": "r²SCAN's are 4.37 Å apart. Its own record lists doubts.", "r²SCAN": 0.01, "PBEsol": 0.011, "RPBE": 0.014}, {"member": "C (between the sites)", "note": "r²SCAN's are 4.38 Å apart.", "r²SCAN": 0.007, "PBEsol": 0.007, "RPBE": 0.01}, {"member": "Cl (in place of Cu)", "note": "r²SCAN's are 2.46 Å apart.", "r²SCAN": 0.099, "PBEsol": 0.041, "RPBE": 0.077}, {"member": "Co (in place of Cu)", "note": "r²SCAN's are 1.82 Å apart. Its own record lists doubts.", "r²SCAN": 0.092, "PBEsol": 0.209, "RPBE": 0.179}, {"member": "F (in place of Cu)", "note": "r²SCAN's are 2.40 Å apart.", "r²SCAN": 0.298, "PBEsol": 0.241, "RPBE": 0.236}, {"member": "H (between the sites)", "note": "r²SCAN's are 4.38 Å apart.", "r²SCAN": 0.007, "PBEsol": 0.006, "RPBE": 0.008}, {"member": "Ir (in place of Cu)", "note": "r²SCAN's are 1.74 Å apart.", "r²SCAN": 0.14, "PBEsol": 0.133, "RPBE": 0.196}, {"member": "Mg (in place of Cu)", "note": "r²SCAN's are 3.09 Å apart.", "r²SCAN": 0.009, "PBEsol": 0.012, "RPBE": 0.006}, {"member": "Mn (in place of Cu)", "note": "r²SCAN's are 1.93 Å apart.", "r²SCAN": 0.013, "PBEsol": 0.05, "RPBE": 0.044}, {"member": "Mo (in place of Cu)", "note": "r²SCAN's are 1.87 Å apart.", "r²SCAN": 0.216, "PBEsol": 0.198, "RPBE": 0.266}, {"member": "N (between the sites)", "note": "r²SCAN's are 4.38 Å apart.", "r²SCAN": 0.005, "PBEsol": 0.006, "RPBE": 0.006}, {"member": "Ni (in place of Cu)", "note": "r²SCAN's are 1.64 Å apart.", "r²SCAN": 0.188, "PBEsol": 0.179, "RPBE": 0.186}, {"member": "O (between the sites)", "note": "r²SCAN's are 2.64 Å apart.", "r²SCAN": 0.043, "PBEsol": 0.027, "RPBE": 0.038}, {"member": "P (in place of Cu)", "note": "r²SCAN's are 3.16 Å apart.", "r²SCAN": -0.013, "PBEsol": -0.018, "RPBE": 0.005}, {"member": "Rh (in place of Cu)", "note": "r²SCAN's are 1.73 Å apart.", "r²SCAN": 0.213, "PBEsol": 0.212, "RPBE": 0.251}, {"member": "Ru (in place of Cu)", "note": "r²SCAN's are 1.73 Å apart.", "r²SCAN": 0.311, "PBEsol": 0.294, "RPBE": 0.349}, {"member": "S (in place of Cu)", "note": "r²SCAN's are 3.19 Å apart.", "r²SCAN": 0.022, "PBEsol": 0.007, "RPBE": 0.04}, {"member": "Si (in place of Cu)", "note": "r²SCAN's are 3.99 Å apart.", "r²SCAN": -0.005, "PBEsol": -0.007, "RPBE": 0.001}, {"member": "Ta (in place of Cu)", "note": "r²SCAN's are 1.98 Å apart.", "r²SCAN": 0.053, "PBEsol": 0.03, "RPBE": 0.099}, {"member": "Ti (in place of Cu)", "note": "r²SCAN's are 1.96 Å apart.", "r²SCAN": 0.111, "PBEsol": 0.092, "RPBE": 0.137}, {"member": "W (in place of Cu)", "note": "r²SCAN's are 1.88 Å apart. Its own record lists doubts.", "r²SCAN": 0.142, "PBEsol": 0.12, "RPBE": 0.198}, {"member": "Zn (in place of Cu)", "note": "r²SCAN's are 3.10 Å apart.", "r²SCAN": 0.006, "PBEsol": 0.006, "RPBE": 0.005}, {"member": "Zr (in place of Cu)", "note": "r²SCAN's are 2.07 Å apart.", "r²SCAN": 0.053, "PBEsol": 0.029, "RPBE": 0.09}], "agreement": {"margin": 0.02, "all methods": {"on_each_member's_sign": {"agree": 13, "disagree": 0, "too_close_to_tell": 12}, "on_each_pair's_order": {"agree": 199, "disagree": 7, "too_close_to_tell": 94}}, "PBEsol against r²SCAN": {"on_each_member's_sign": {"agree": 13, "disagree": 0, "too_close_to_tell": 12}, "on_each_pair's_order": {"agree": 206, "disagree": 5, "too_close_to_tell": 89}, "mean_difference": -0.00556, "mean_absolute_difference_as_percent_of_the_mean_size": 22.0, "mean_absolute_difference_in_changes_between_members_as_percent_of_their_mean_size": 27.2}, "RPBE against r²SCAN": {"on_each_member's_sign": {"agree": 14, "disagree": 0, "too_close_to_tell": 11}, "on_each_pair's_order": {"agree": 217, "disagree": 2, "too_close_to_tell": 81}, "mean_difference": 0.0168, "mean_absolute_difference_as_percent_of_the_mean_size": 29.7, "mean_absolute_difference_in_changes_between_members_as_percent_of_their_mean_size": 32.3}}}, {"quantity": "the binding energy of the closest form calculated (r²SCAN's lowest of any within 0.15 Å of the least distance), positive where the two attract, in eV", "methods_and_checks": ["Plane-wave PAW DFT in VASP 6.6.1, at 0 K and with no zero-point energy, in one periodic supercell of the ideal crystal. The learned potential PET-MAD proposed starts, and r²SCAN relaxed them. PBEsol and RPBE are single points on those structures, scaled to each one's own volume, and might themselves prefer others. All three share r²SCAN's corrections for a denser k-mesh and for elastic images. Against five measured pairs of substitutional metals in Cu and Ag, r²SCAN's mean error is 0.03 eV (29%), and it missed our mark on their differences, so close members may be out of order. It binds six measured pairs with interstitial guests in Nb and Ta 8 to 80% too weakly, which met our mark for two interstitials, and missed it for an interstitial with a substitutional guest. Compounds haven't been checked. In three tests in Al and Cu, a larger cell moved r²SCAN's values by 0.001 to 0.08 eV (2 to 60%)."], "members": [{"member": "Ag (in place of Cu)", "note": "r²SCAN's are 2.05 Å apart.", "r²SCAN": -0.106, "PBEsol": -0.105, "RPBE": -0.087}, {"member": "Al (in place of Cu)", "note": "r²SCAN's are 2.03 Å apart.", "r²SCAN": -0.204, "PBEsol": -0.196, "RPBE": -0.168}, {"member": "B (between the sites)", "note": "r²SCAN's are 2.73 Å apart. Its own record lists doubts.", "r²SCAN": -0.05, "PBEsol": -0.052, "RPBE": -0.038}, {"member": "C (between the sites)", "note": "r²SCAN's are 2.73 Å apart.", "r²SCAN": -0.048, "PBEsol": -0.056, "RPBE": -0.04}, {"member": "Cl (in place of Cu)", "note": "r²SCAN's are 2.46 Å apart.", "r²SCAN": 0.099, "PBEsol": 0.041, "RPBE": 0.077}, {"member": "Co (in place of Cu)", "note": "r²SCAN's are 1.63 Å apart. Its own record lists doubts.", "r²SCAN": -0.14, "PBEsol": 0.04, "RPBE": 0.069}, {"member": "F (in place of Cu)", "note": "r²SCAN's are 2.09 Å apart.", "r²SCAN": 0.114, "PBEsol": 0.029, "RPBE": 0.07}, {"member": "H (between the sites)", "note": "r²SCAN's are 2.58 Å apart.", "r²SCAN": 0.005, "PBEsol": 0.001, "RPBE": 0.008}, {"member": "Ir (in place of Cu)", "note": "r²SCAN's are 1.74 Å apart.", "r²SCAN": 0.14, "PBEsol": 0.133, "RPBE": 0.196}, {"member": "Mg (in place of Cu)", "note": "r²SCAN's are 2.02 Å apart.", "r²SCAN": 0.001, "PBEsol": -0.019, "RPBE": -0.004}, {"member": "Mn (in place of Cu)", "note": "r²SCAN's are 1.93 Å apart.", "r²SCAN": 0.013, "PBEsol": 0.05, "RPBE": 0.044}, {"member": "Mo (in place of Cu)", "note": "r²SCAN's are 1.87 Å apart.", "r²SCAN": 0.216, "PBEsol": 0.198, "RPBE": 0.266}, {"member": "N (between the sites)", "note": "r²SCAN's are 2.70 Å apart.", "r²SCAN": -0.023, "PBEsol": -0.036, "RPBE": -0.022}, {"member": "Ni (in place of Cu)", "note": "r²SCAN's are 1.64 Å apart.", "r²SCAN": 0.188, "PBEsol": 0.179, "RPBE": 0.186}, {"member": "O (between the sites)", "note": "r²SCAN's are 2.64 Å apart.", "r²SCAN": 0.043, "PBEsol": 0.027, "RPBE": 0.038}, {"member": "P (in place of Cu)", "note": "r²SCAN's are 2.39 Å apart.", "r²SCAN": -0.303, "PBEsol": -0.302, "RPBE": -0.196}, {"member": "Rh (in place of Cu)", "note": "r²SCAN's are 1.73 Å apart.", "r²SCAN": 0.213, "PBEsol": 0.212, "RPBE": 0.251}, {"member": "Ru (in place of Cu)", "note": "r²SCAN's are 1.73 Å apart.", "r²SCAN": 0.311, "PBEsol": 0.294, "RPBE": 0.349}, {"member": "S (in place of Cu)", "note": "r²SCAN's are 2.49 Å apart.", "r²SCAN": -0.032, "PBEsol": -0.074, "RPBE": 0.021}, {"member": "Si (in place of Cu)", "note": "r²SCAN's are 2.19 Å apart.", "r²SCAN": -0.369, "PBEsol": -0.342, "RPBE": -0.284}, {"member": "Ta (in place of Cu)", "note": "r²SCAN's are 1.98 Å apart.", "r²SCAN": 0.053, "PBEsol": 0.03, "RPBE": 0.099}, {"member": "Ti (in place of Cu)", "note": "r²SCAN's are 1.96 Å apart.", "r²SCAN": 0.111, "PBEsol": 0.092, "RPBE": 0.137}, {"member": "W (in place of Cu)", "note": "r²SCAN's are 1.88 Å apart. Its own record lists doubts.", "r²SCAN": 0.142, "PBEsol": 0.12, "RPBE": 0.198}, {"member": "Zn (in place of Cu)", "note": "r²SCAN's are 2.03 Å apart.", "r²SCAN": -0.136, "PBEsol": -0.136, "RPBE": -0.117}, {"member": "Zr (in place of Cu)", "note": "r²SCAN's are 2.07 Å apart.", "r²SCAN": 0.053, "PBEsol": 0.029, "RPBE": 0.09}], "agreement": {"margin": 0.02, "all methods": {"on_each_member's_sign": {"agree": 20, "disagree": 2, "too_close_to_tell": 3}, "on_each_pair's_order": {"agree": 251, "disagree": 17, "too_close_to_tell": 32}}, "PBEsol against r²SCAN": {"on_each_member's_sign": {"agree": 21, "disagree": 1, "too_close_to_tell": 3}, "on_each_pair's_order": {"agree": 256, "disagree": 10, "too_close_to_tell": 34}, "mean_difference": -0.00536, "mean_absolute_difference_as_percent_of_the_mean_size": 20.6, "mean_absolute_difference_in_changes_between_members_as_percent_of_their_mean_size": 21.3}, "RPBE against r²SCAN": {"on_each_member's_sign": {"agree": 20, "disagree": 2, "too_close_to_tell": 3}, "on_each_pair's_order": {"agree": 260, "disagree": 12, "too_close_to_tell": 28}, "mean_difference": 0.0341, "mean_absolute_difference_as_percent_of_the_mean_size": 32.4, "mean_absolute_difference_in_changes_between_members_as_percent_of_their_mean_size": 26.8}}}]}